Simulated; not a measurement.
{"formula": "PbSe", "space_group": "Fm-3m", "property": "the gap's shift by zero-point motion and by warming, and its slope", "method": {"name": "the gap with temperature, starting from the crystal as relaxed in r²SCAN+rVV10", "program": "VASP 6.6.1; our DFT code; the learned potential PET-OMAD; the learned potential PET-MAD", "settings": {"functional": "r2SCAN"}, "run_in": "r²SCAN", "by_quantity": ["band gap: r²SCAN+rVV10's gap plus its shift to 300 K, by r²SCAN's harmonic phonons, and in part a learned potential's expansion of a structure that it relaxed and DFT didn't", "slope of the gap with temperature, zero-point shift of the gap: r²SCAN's harmonic phonons, and in part a learned potential's expansion of a structure that it relaxed and DFT didn't"], "in_general": "Second-order perturbation theory (Allen, Heine and Cardona, non-adiabatic) shifts the ground state's band edges by PBEsol's or r²SCAN's harmonic phonons, corrected for long polar waves. Thermal expansion comes from a learned potential, which relaxes the crystal itself, and its effect from the ground state's method. Anharmonicity, spin–orbit coupling and excitons are omitted. PBE's zero-point shifts mostly lie within 25% of measured ones (Miglio and others, 2020), and slopes are usually too gentle. A run that names no functional takes r²SCAN where the tool allows that for the crystal, and otherwise PBEsol. In our tests on 15 crystals, r²SCAN's zero-point shifts were 40% over measured ones at the median. PBEsol's shifts are ABINIT's or Quantum ESPRESSO 7.5's, with our own pseudopotentials. r²SCAN's are VASP's, from displaced supercells. Our scripts join the sums and work out α, the expansion, supercells' force constants and, outside ABINIT, the longest waves."}, "caution": "Some of these results are doubtful; see the notes after them.", "values": {"zero-point_shift_of_the_gap_with_r²SCAN's_phonons_in_meV": -7, "shift_of_the_gap_at_300_K_from_the_static_crystal's_with_r²SCAN's_phonons_in_meV": 58, "change_of_the_gap_with_temperature_near_300_K_with_r²SCAN's_phonons_in_meV/K": 0.232, "change_of_the_gap_with_temperature_near_300_K_at_a_fixed_lattice_with_r²SCAN's_phonons_in_meV/K": 0.019, "zero-point_shift_of_the_gap_at_a_fixed_lattice_with_r²SCAN's_phonons_in_meV": -20, "shift_of_the_gap_at_300_K_at_a_fixed_lattice_with_r²SCAN's_phonons_in_meV": -12, "band_gap_at_300_K_with_r²SCAN's_phonons_in_eV": 0.62, "Fröhlich_coupling_α_of_the_more_strongly_coupled_carrier_with_r²SCAN's_phonons": 0.5}, "structure": {"cell": {"a": 6.14}, "sites": [["Pb", "4a", 0, 0, 0], ["Se", "4b", 0.5, 0.5, 0.5]], "relaxed_in": "r²SCAN+rVV10", "starting_structure": "a measured one from the Crystallography Open Database"}, "notes_on_the_results": {"notes": ["The gap with temperature, by the non-adiabatic theory of Allen, Heine and Cardona in VASP, with r²SCAN's electrons and harmonic phonons in the ground state's own cell. Between the ground state's band edges this calculation has a gap of 0.61 eV.", "At a fixed lattice, zero-point motion moves the valence edge (at L) by +8 meV and the conduction edge (at L) by −12, and so the gap by −20. At 300 K these are −9, −20 and −12 meV.", "For comparison, the long-range field of polar phonons alone would bind a hole by 9 meV (α = 0.51, with ⟨√m⟩² = 0.13 electron masses), and an electron by 10 meV (α = 0.54, with ⟨√m⟩² = 0.15 electron masses). That is Fröhlich's αħω, with ε∞ = 17.6, ε₀ = 172.4 and a mean polar phonon of 18 meV. The Born charges and ε∞ are by perturbation theory in our DFT code, with r²SCAN.", "The phonons' mean energy is 10 meV. The atoms' root mean square displacements along one axis at 0 and 300 K are, in pm: Se 4.7 and 10.5; Pb 4.0 and 12.2.", "The thermal expansion is by the quasi-harmonic approximation to first order, in the learned potential PET-OMAD, on a structure that the potential relaxed and DFT didn't. Put on the ground state's own cell, it changes the volume by +0.39% at 0 K and +2.15% at 300 K. In r²SCAN+rVV10 that moves the gap by +13 and +70 meV, with a slope of +0.213 meV/K near 300 K. Such potentials' expansions are typically 10 to 20% off measurement. A check by a second learned potential gave no usable result.", "In all, the gap lies −7 meV from the static crystal's at 0 K, and +58 meV at 300 K. Near 300 K it changes by +0.232 meV/K: +0.019 by vibrations and +0.213 by expansion. With r²SCAN+rVV10's static gap of 0.57 eV, that leaves 0.62 eV at 300 K.", "The phonons were calculated in one supercell, of 128 atoms and with one wave vector for its electrons, and interpolated to a mesh of 28×28×28, with a correction for longer polar waves. Halving that mesh moves the shifts at 0 and 300 K by 14 and 6 meV, and the slope by 0.03 meV/K. Spin–orbit coupling is left out, which with Pb can change an edge and its shift.", "In a first supercell, of 54 atoms, a phonon branch came out imaginary or nearly so between the calculated wave vectors, so the run was repeated in one of 128 atoms, whose result this is. The first supercell's shifts at a fixed lattice, at 0 and 300 K, were −19 and −8 meV, with a slope of +0.035 meV/K."], "on_the_method": {"caveats": ["In a first supercell, of 54 atoms, a phonon branch came out imaginary or nearly so between the calculated wave vectors, so the run was repeated in one of 128 atoms, whose result this is.", "Its expansion is a learned potential's. Such potentials' expansions are typically 10 to 20% off measurement."]}}, "run_times": {"this_calculation": ["Our DFT code, r²SCAN single point (2 atoms, 9×9×9 k-mesh): 2 s on 4 vCPUs (Intel Xeon).", "Our DFT code, r²SCAN DFPT permittivity and Born charges with their ground state (2 atoms, 9×9×9 k-mesh, 12×12×12 non-uniform k-mesh for the field's response in a reduced basis): 42 s on 4 vCPUs (Intel Xeon).", "The learned potential PET-OMAD, relaxation, and quasi-harmonic phonons in supercells (2-atom unit cell): 22 s on 4 vCPUs (AMD EPYC).", "Our DFT code, r²SCAN+rVV10 single point, 4 runs (2 atoms, 9×9×9 k-mesh): 2 s each on 4 vCPUs (Intel Xeon), summing to 8 s.", "Our DFT code, r²SCAN+rVV10 single point with band energies, 4 runs (2 atoms, 7×7×7 k-mesh, bands at 33 k-points): 2 s each on 4 vCPUs (Intel Xeon), summing to 8 s.", "The learned potential PET-MAD, relaxation, and quasi-harmonic phonons in supercells (2-atom unit cell): 27 s on 4 vCPUs (AMD EPYC)."]}}